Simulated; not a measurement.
{"formula": "YAgAl3", "space_group": "I-4m2", "property": "Bader charges", "method": {"name": "r²SCAN, with Bader's analysis of the density", "program": "our DFT code", "known_error": "In our tests on over 100 crystals, our DFT code's and VASP's mean charges of an element differed by 0.01 e in the median, and by about 0.3 e at most, in perchlorates, where our DFT code's match a calculation with all the electrons."}, "notes": ["A Bader charge is not an oxidation state: in a salt it's usually smaller, and in an alloy it also counts how the atoms share the space.", "Our own script averages the atoms' charges, and gives any maximum of the density on a bond between two like atoms of a non-metal or metalloid to those atoms.", "Electrons between the atoms, as in an electride, count as an atom's unless the density has a maximum there."], "caution": "Some of these results are doubtful; see the notes after them.", "structure": {"cell": {"a": 4.169, "c": 11.263}, "sites": [["Y", "2a", 0, 0, 0], ["Ag", "2c", 0, 0.5, 0.25], ["Al", "2d", 0, 0.5, 0.75], ["Al", "4e", 0, 0, 0.3896]], "relaxed_in": "r²SCAN", "starting_structure": "a calculated one from the Materials Project"}, "values": {"mean_charges_e": {"Y": 1.6, "Ag": -1.55, "Al": null}, "mean_basin_volumes_Å3": {"Y": 17.3, "Ag": 26.1, "Al": 16.9}, "electrons_outside_the_atoms_per_formula_unit": null}, "ground_state": {"method": "r²SCAN", "program": "our DFT code", "energy_above_hull_meV_per_atom": 28, "magnetic_order": "none"}, "notes_on_the_results": {"notes": ["The density has maxima away from the nuclei, whose 0.66 electrons per formula unit belong to no atom.", "Some are so faint that a small change of the density could remove them. Al has +0.21 e with them and about −0.02 without, so its charge is not settled.", "The basins leave out 4% of the cell, where the density is under 0.001 electrons per bohr³ or belongs to no atom.", "The remaining notes are on the crystal's structure and ground state.", "Another structure of this formula, one built by analogy with a form of CeAgAl₃, in space group I4mm, lies 22 meV per atom below the crystal."]}, "run_times": {"this_property": ["Our DFT code, r²SCAN single point with Bader charges (5 atoms, 864 k-points): 18 s on 4 vCPUs (AMD EPYC)."]}}